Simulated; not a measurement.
{"formula": "AgRhSe2", "space_group": "P6_3/mmc", "property": "relaxed structure and formation energy", "method": {"name": "r²SCAN", "program": "dft", "known_error": "On compounds other than oxides and halides in our tests, it missed measured formation enthalpies by 0.06 eV per atom and volumes by 1.6% on average. Its competing phases and elements may have used any of our builds. Put on one zero, their energies agreed within 0.13 meV per atom in nine of ten, but about one magnetic run in fifty ended in another state."}, "notes": ["A learned potential took the relaxation's first steps, and DFT finished it. No distortion of lower symmetry was looked for, except any that an order of spins or orbitals brings, so the crystal may be unstable against one.", "The hull is built from a list of measured and predicted phases of these elements, in the same method. Most of those were relaxed by a learned potential and then loosely by DFT, which in a few left the potential's cell as it was.", "In our tests the cohesive energies of 22 transition metals missed by 0.4 eV per atom on average, and a compound carries its elements' errors in proportion.", "The formation energy is relative to fcc Ag, fcc Rh and trigonal Se.", "Our list of phases has no other structure of this formula, so none was compared.", "r²SCAN puts Cu's and Ag's filled d levels too high, so such a compound's gap is typically 0.6 to 1.1 eV too narrow, and can close."], "caution": "Some of these results are doubtful; see the notes after them.", "values": {"formation_energy_eV_per_atom": -0.356, "energy_above_hull_meV_per_atom": 32, "cohesive_energy_eV_per_atom": 3.7, "band_gap_eV": 0.41, "gap_is_direct": false, "least_direct_gap_eV": 0.81, "density_g_per_cm3": 6.86, "volume_Å3_per_atom": 22.32, "magnetic_order": "none", "dimensions_of_bonding": 3, "is_polar": false, "nearest_neighbours_Å": {"Ag–Se": 2.49, "Rh–Se": 2.49}, "neighbours": {"Ag": "2 Se at 2.49 Å (180° apart)", "Rh": "6 Se at 2.49 Å [RhSe₆ octahedron, angles 84 to 96°]", "Se": "3 Rh at 2.49 Å and 1 Ag at 2.49 Å"}, "shortest_distances_of_other_pairs_Å": {"Ag–Ag": 3.7, "Rh–Rh": 3.7}, "lowest_mixture_of_other_formulas": [{"formula": "RhSe2", "space_group": "Pnma", "share_of_atoms": 0.75, "formation_energy_eV_per_atom": -0.517, "structure_is_from": "the Materials Project"}, {"formula": "Ag", "share_of_atoms": 0.25}], "energy_above_that_mixture_meV_per_atom": 32}, "structure": {"cell": {"a": 3.704, "c": 15.034}, "sites": [["Ag", "2c", "1/3", "2/3", 0.25], ["Rh", "2a", 0, 0, 0], ["Se", "4f", "1/3", "2/3", 0.0842]], "relaxed_in": "r²SCAN", "before_relaxation": {"source": "a calculated one from the Alexandria database", "space_group": "P6_3/mmc", "cell": {"a": 3.751, "c": 15.093}, "sites": [["Ag", "2c", "1/3", "2/3", 0.25], ["Rh", "2a", 0, 0, 0], ["Se", "4f", "1/3", "2/3", 0.0831]]}}, "notes_on_the_results": {"notes": ["With a gap as narrow as this crystal's, r²SCAN can put the wrong valley lowest, as it does in Ge.", "Through its 6 Se, Rh shares edges with 6 Rh. That count leaves out Ag.", "No moments survive from a start with parallel spins.", "The band gap is indirect, from a point near k = (0.1, 0.08, 0) to a point near k = (0.31, 0, 0). The least direct gap lies at a point near k = (0.27, 0, 0). Here k is in the reciprocal axes of the conventional cell."]}, "run_times": {"relaxation_and_ground_state": ["The learned potential PET-MAD, first guess at the structure, which DFT may not use (8 atoms): 11 s on 4 vCPUs (AMD EPYC).", "r²SCAN single point, 3 runs (8 atoms): from 9 s (300 k-points) to 12 s (400 k-points) on 4 vCPUs (AMD EPYC), summing to 32 s.", "r²SCAN relaxation (8 atoms, 128 k-points, 5 steps): 13 s on 4 vCPUs (AMD EPYC).", "r²SCAN single point with band energies, 2 runs (8 atoms, 162 k-points): 13 s (bands at 39 k-points) and 15 s (bands at 92 k-points) on 4 vCPUs (AMD EPYC).", "Together these used 5.6 vCPU-minutes."]}}